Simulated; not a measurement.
{"formula": "SrMgF4", "space_group": "P2_1", "property": "a calculation that gave no result", "of": "the gap in a hybrid that is tuned to an exact condition in this crystal", "method": {"name": "an optimally tuned hybrid, starting from the crystal as relaxed in r²SCAN", "program": "Our DFT code; Quantum ESPRESSO 7.5 and the patched development version 8.0dev_s227 for the tuning; Wannier90 4.0.3", "in_general": "It is a PBE-based variant of Wing et al.'s hybrid (arXiv:2012.03278). Exact exchange has a share 1/ε∞ at long range. At short range it is tuned until removing an electron from a valence Wannier function costs its level's depth. Elements beyond Ni bring spin–orbit coupling. On 16 simple solids' measured cells, ours missed measured gaps by 0.13 eV on average, 0.4 at worst, allowing for omitted zero-point motion. Quantum ESPRESSO gives the energies, Wannier90 the function, pydefect the images' term and our DFT code the bands. Our own scripts find the share and the function's level and spread, and take spin–orbit coupling and off-mesh edges from a simpler hybrid."}, "notes": ["Its times may leave out other runs that it had begun."], "structure": {"cell": {"a": 7.473, "b": 16.888, "c": 7.801, "beta": 105}, "sites": [["Sr", "2a", 0.1576, 0, 0.1632], ["Sr", "2a", 0.1521, 0.67, 0.6604], ["Sr", "2a", 0.1681, 0.3349, 0.6652], ["Sr", "2a", 0.1821, 0.6799, 0.1679], ["Sr", "2a", 0.2151, 0.0187, 0.683], ["Sr", "2a", 0.2318, 0.3542, 0.1828], ["Mg", "2a", 0.3263, 0.8596, 0.4563], ["Mg", "2a", 0.3262, 0.8571, 0.9559], ["Mg", "2a", 0.3319, 0.1936, 0.9598], ["Mg", "2a", 0.3387, 0.1927, 0.4557], ["Mg", "2a", 0.3383, 0.5245, 0.4621], ["Mg", "2a", 0.3428, 0.5251, 0.9584], ["F", "2a", 0.0892, 0.9198, 0.8712], ["F", "2a", 0.0958, 0.5839, 0.3864], ["F", "2a", 0.0984, 0.9248, 0.4287], ["F", "2a", 0.1006, 0.2591, 0.9276], ["F", "2a", 0.113, 0.2598, 0.3744], ["F", "2a", 0.1118, 0.5888, 0.9134], ["F", "2a", 0.16, 0.7656, 0.4276], ["F", "2a", 0.171, 0.1002, 0.4007], ["F", "2a", 0.172, 0.4334, 0.9029], ["F", "2a", 0.177, 0.0989, 0.9388], ["F", "2a", 0.2124, 0.4256, 0.446], ["F", "2a", 0.2091, 0.756, 0.9098], ["F", "2a", 0.275, 0.1906, 0.6921], ["F", "2a", 0.2763, 0.859, 0.1942], ["F", "2a", 0.3372, 0.5467, 0.7099], ["F", "2a", 0.3495, 0.507, 0.2118], ["F", "2a", 0.3821, 0.8705, 0.7192], ["F", "2a", 0.3841, 0.2072, 0.2193], ["F", "2a", 0.4206, 0.9723, 0.4557], ["F", "2a", 0.4237, 0.9681, 0.0051], ["F", "2a", 0.4312, 0.3054, 0.9497], ["F", "2a", 0.4344, 0.634, 0.4464], ["F", "2a", 0.4515, 0.2982, 0.5249], ["F", "2a", 0.4521, 0.63, 0.0381]], "relaxed_in": "r²SCAN", "starting_structure": "a measured one from the Crystallography Open Database"}, "notes_on_the_results": {"notes": ["The electrons did not reach self-consistency in the tuning's supercell."]}, "run_times": {"this_calculation": ["Our DFT code, r²SCAN DFPT permittivity and Born charges with their ground state (72 atoms, 12 k-points, further k-points of its own for the field's response): 5.2 min on 16 vCPUs (Intel Xeon)."]}}